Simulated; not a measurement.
{"formula": "Sm5Si3C", "space_group": "P6_3/mcm", "property": "core-level shift in X-ray photoemission", "of": {"line": "C 1s", "reference": "graphite, in space group 194"}, "method": {"name": "r²SCAN without spin–orbit coupling, with a core electron lifted to the Fermi level on one atom in a supercell of 108 atoms, and the valence electrons relaxed (ΔSCF). Our own script subtracts the reference crystal's result", "program": "VASP 6.6.1", "known_error": "In our tests on 43 lines of metals it missed the measured shifts by 0.3 eV on average, and Pd's and Pt's in intermetallics were about 0.6 too high."}, "notes": ["A positive shift is a higher binding energy than the reference's. The initial-state part is from the level's depth in the ground state, and the screening part is positive where the hole is screened less well than in the reference. Satellites, vibrations and surfaces are left out.", "The level's depth is from the crystal's own cell, and the screening part from two runs of the supercell with the same settings, with the hole and without. There the hole's atom is a species of its own, and the others may have softer PAW files.", "The reference was calculated at its measured structure.", "The remaining notes are on the crystal's structure and ground state.", "Sm is calculated as trivalent, with its 4f electrons held in the core, so their moment and levels are left out. Its PAW file is pslibrary's, regenerated with an added f projector that was set by agreement with VASP."], "structure": {"cell": {"a": 8.644, "c": 6.661}, "sites": [["Sm", "4d", "1/3", "2/3", 0], ["Sm", "6g", 0.2223, 0, 0.25], ["Si", "6g", 0.5883, 0, 0.25], ["C", "2b", 0, 0, 0]], "relaxed_in": "r²SCAN", "starting_structure": "a calculated one from the Materials Project"}, "values": {"binding_energy_from_the_fermi_level_eV": 280.69, "binding_energy_shift_eV": -3.71, "initial_state_part_eV": -1.94, "screening_part_eV": -1.77, "counted_from": "the Fermi level", "reference_counted_from": "the Fermi level"}, "ground_state": {"method": "r²SCAN", "program": "our DFT code", "energy_above_hull_meV_per_atom": 65, "magnetic_order_without_4f_moments": "none"}, "run_times": {"this_property": ["VASP, r²SCAN ground state with its core levels, 2 runs: 23 s (4 atoms, 7,290 k-points) and 2.0 min (18 atoms, 288 k-points) on 16 vCPUs.", "VASP, r²SCAN ΔSCF core-level binding energy from a ground state and a core-hole run, 2 runs: 6.3 min (96 atoms, 48 k-points) and 43 min (108 atoms, 3×3×3 k-mesh) on 16 vCPUs (AMD EPYC).", "Together these used 14 vCPU-hours.", "Its runs, timed or not, include those on its reference."]}}